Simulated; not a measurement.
{"formula": "CoNiCuAl", "space_group": "F-43m", "property": "relaxed structure and formation energy", "method": {"name": "r²SCAN", "program": "dft", "known_error": "On magnetic metals in our tests, it missed measured formation enthalpies by 0.08 eV per atom and volumes by 2% on average. Its competing phases and elements may have used any of our builds. Put on one zero, their energies agreed within 0.13 meV per atom in nine of ten, but about one magnetic run in fifty ended in another state."}, "notes": ["A learned potential took the relaxation's first steps, and DFT finished it. No distortion of lower symmetry was looked for, except any that an order of spins or orbitals brings, so the crystal may be unstable against one.", "The hull is built from a list of measured and predicted phases of these elements, in the same method. Most of those were relaxed by a learned potential and then loosely by DFT, which in a few left the potential's cell as it was.", "In our tests the cohesive energies of 22 transition metals missed by 0.4 eV per atom on average, and a compound carries its elements' errors in proportion.", "The states at the Fermi level are averaged over about 0.1 eV.", "Our list of phases has no other structure of this formula, so none was compared.", "r²SCAN puts the magnetic metals Cr, Fe and Co too low in energy beside many of their compounds, so one that has been made can seem unstable, most of all where that element is among its competing phases. In our tests, the formation energies of CoSb, Co₂P, Zr₂Co, HfCo₂, FeGe, FeSi and Cr₃Si lay about 0.1 to 0.2 eV per atom above measured ones, but those of Pt's alloys with Cr or Fe (CrPt₃, FePt, FePt₃ and Fe₃Pt) lay about as far below.", "r²SCAN can give a metal moments that are too large, or that the real one lacks, and can choose the wrong order."], "values": {"formation_energy_eV_per_atom": -0.23, "energy_above_hull_meV_per_atom": 108, "cohesive_energy_eV_per_atom": 4.45, "band_gap_eV": 0.0, "states_at_fermi_level_per_eV_per_atom": 0.39, "unenhanced_sommerfeld_coefficient_mJ_per_K2_per_mol_of_atoms": 0.92, "density_g_per_cm3": 7.53, "volume_Å3_per_atom": 11.47, "magnetic_order": "antiferromagnetic", "kind_of_order_is_decided_in_this_method": true, "net_moment_μB_per_formula_unit": 0.0, "dimensions_of_bonding": 3, "is_polar": false, "nearest_neighbours_Å": {"Co–Al": 2.46, "Co–Cu": 2.46, "Ni–Cu": 2.46}, "neighbours": {"Co": "4 Cu at 2.46 Å, 4 Al at 2.46 Å and 6 Ni at 2.84 Å", "Ni": "4 Cu at 2.46 Å, 4 Al at 2.46 Å and 6 Co at 2.84 Å", "Cu": "4 Ni at 2.46 Å, 4 Co at 2.46 Å and 6 Al at 2.84 Å", "Al": "4 Co at 2.46 Å, 4 Ni at 2.46 Å and 6 Cu at 2.84 Å"}, "lowest_mixture_of_other_formulas": [{"formula": "NiAl", "space_group": "Pm-3m", "share_of_atoms": 0.5, "formation_energy_eV_per_atom": -0.676, "structure_is_from": "the Materials Project"}, {"formula": "Co", "share_of_atoms": 0.25}, {"formula": "Cu", "share_of_atoms": 0.25}], "energy_above_that_mixture_meV_per_atom": 108}, "structure": {"cell": {"a": 5.683}, "sites": [["Co", "4a", 0, 0, 0], ["Ni", "4b", 0.5, 0.5, 0.5], ["Cu", "4c", 0.25, 0.25, 0.25], ["Al", "4d", 0.75, 0.75, 0.75]], "relaxed_in": "r²SCAN", "before_relaxation": {"source": "a calculated one from the Alexandria database", "space_group": "F-43m", "cell": {"a": 5.691}, "sites": [["Co", "4a", 0, 0, 0], ["Ni", "4b", 0.5, 0.5, 0.5], ["Cu", "4c", 0.25, 0.25, 0.25], ["Al", "4d", 0.75, 0.75, 0.75]]}}, "notes_on_the_results": {"notes": ["The formation energy is relative to ferromagnetic fcc Co (lower in r²SCAN than its usual form), ferromagnetic fcc Ni, fcc Cu and fcc Al."]}, "run_times": {"relaxation_and_ground_state": ["The learned potential PET-OMat, first guess at the structure, which DFT may not use (4 atoms): 11 s on 4 vCPUs (AMD EPYC).", "r²SCAN single point, 8 runs: from 6 s (4 atoms, 9×9×9 k-mesh, light settings) to 69 s (16 atoms, 216 k-points, spin-polarised, light settings) on 4 vCPUs (Intel Xeon), summing to 2.8 min.", "r²SCAN relaxation (4 atoms, 1,024 k-points, spin-polarised, 5 steps): 19 s on 4 vCPUs (Intel Xeon).", "r²SCAN relaxation (4 atoms, 17×17×17 k-mesh, spin-polarised, 5 steps): 9 s on 16 vCPUs (AMD EPYC).", "r²SCAN single point with band energies (8 atoms, 864 k-points, bands at 213 k-points, spin-polarised): 15 s on 16 vCPUs (AMD EPYC).", "Together these used 20 vCPU-minutes."]}}